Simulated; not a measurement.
{"formula": "Sc2Ni2Zn3", "space_group": "C2/m", "property": "optical response and colour of a metal", "method": {"name": "r²SCAN", "program": "dft", "known_error": "In our tests on 21 metals, its reflectance near 633 nm missed the measured one by 4 percentage points in the median, but by 19 to 28 in copper, TiN and AuAl₂, and in an earlier test by 38 in VN."}, "notes": ["The spectrum is that of independent particles, without local fields or spin–orbit coupling. The free electrons' damping isn't calculated, but taken as 0.1 eV. The transitions between bands are smeared by 0.1 eV, and their lifetimes, which would smooth peaks and dips, are left out.", "A reflectance is a flat surface's at normal incidence, and the colour is that of its mirror reflection in daylight. They and ε are means over polarisations. The film is free-standing and has that mean ε, and the sunlight is AM1.5G. The sphere is far smaller than the wavelength, and a value for a range is a mean over photon energy.", "The lowest plasmon is taken as the first energy at which ε₁ rises through zero with an ε₂ under 2, or under 5 if that zero is sharp. The strongest peak of energy loss can lie far higher. Over 8 eV ε₁ often grazes zero, so the plasmon can be many eV wide, and another zero could have counted. Its energy hasn't been tested against measurement."], "caution": "The crystal's structure or ground state is in some doubt; see the notes after the results.", "values": {"unscreened_plasma_energy_of_free_electrons_eV": 4.18, "least_unscreened_plasma_energy_over_polarisations_eV": 2.84, "polarisation_of_plasmon_and_onset": "in the direction in which the crystal conducts best", "lowest_plasmon_eV": 13.56, "interband_onset_eV": null, "reflectance_percent": {"450 nm": 51, "550 nm": 51, "633 nm": 57, "650 nm": 58}, "permittivity_at_633_nm": {"ε1": -5.0, "ε2": 16}, "interband_ε2": {"0.5 eV": 64, "0.75 eV": 56, "1 eV": 38, "1.25 eV": 30, "1.5 eV": 24, "2 eV": 15, "3 eV": 13, "5 eV": 6.9}, "plasmonic_quality_−ε1/ε2_at_633_nm": 0.31, "colour_CIELAB": {"L*": 78, "a*": 4, "b*": 1, "C*": 4}, "sunlight_absorbed_by_an_opaque_piece_percent": 39, "daylight_through_a_10_nm_film_percent": 29, "width_of_hyperbolic_range_eV": 0.0, "absorption_of_a_small_sphere_in_water_um2_per_um3": {"400 to 700 nm": 18, "700 to 1350 nm": 5.1}, "mean_interband_ε2_from_800_to_2500_nm": 42}, "structure": {"cell": {"a": 9.282, "b": 3.961, "c": 6.112, "beta": 108.06}, "sites": [["Sc", "4i", 0.3698, 0, 0.2677], ["Ni", "4i", 0.1223, 0, 0.4357], ["Zn", "2a", 0, 0, 0], ["Zn", "4i", 0.3449, 0, 0.7787]], "relaxed_in": "r²SCAN", "starting_structure": "a calculated one from the Alexandria database"}, "ground_state": {"method": "r²SCAN", "program": "dft", "energy_above_hull_meV_per_atom": 74, "magnetic_order": "none"}, "notes_on_the_results": {"notes": ["The free electrons' plasma energy is 4.18 eV (5.0 along b, 4.4 nearly perpendicular to the ab plane and 2.8 at 8° from a). The plasmon is given for light polarised in the direction in which the crystal conducts best. With the transitions between bands, the lowest plasmon lies at 13.56 eV, where that polarisation's ε₁ rises through zero and ε₂, with the free electrons' part, is 0.67.", "For light polarised in the direction in which the crystal conducts best, the ε₂ of the transitions between bands is already over 1 at 0.3 eV, the lowest energy that is looked at, so no onset is given. A clear window, in which it stays under 1 just above the plasmon, is looked for only where the plasmon lies under 5 eV.", "At 633 nm, depending on the polarisation, the reflectance runs from 55 to 60%, a contrast of 6 points by the unrounded values.", "The absorption of a small sphere of it in water has no strong, clear peak between 0.5 and 5 eV, but rises to 78 μm² per μm³ by 5 eV. The sphere's plasmon needs ε₁ near −3.5 and a small ε₂.", "From 2.19 eV to 2.76 eV, ε₁ is negative for one polarisation and positive for another, and that is the widest of several such stretches. But to count as hyperbolic it has to be larger in size than ε₂ in both, and no such range is 0.05 eV wide. Within that stretch it comes nearest at 2.48 eV, where ε is −2.5 + 14i at 43° from c and 1.5 + 14i at 25° from a.", "The remaining notes are on the crystal's structure and ground state.", "The crystal lies 74 meV per atom above another structure of this formula, one built by analogy with a form of Ca₂Ni₂Zn₃, in space group C2/m too but with its atoms arranged differently."]}, "run_times": {"this_property": ["r²SCAN single point with independent-particle optics (7 atoms, 576 k-points, 101 bands, k·p interpolation between the k-points): 2.6 min on 4 vCPUs (Intel Xeon)."]}}